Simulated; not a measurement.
{"formula": "Cs3CePm3S8", "space_group": "R-3m", "property": "refractive index and optical absorption", "method": {"name": "r²SCAN+rVV10 by independent particles, moved to HSE06's gap, without excitons, local fields, phonons or spin–orbit coupling", "program": "our DFT code", "known_error": "We have no test with 4f electrons held in the core, and in our tests on 54 other crystals with direct gaps over 1.2 eV, it missed the refractive index measured below the gap by 3% on average."}, "notes": ["The 4f electrons of Pm are held in the core, so every transition from or to them is missing, and the real crystal can absorb light below these onsets. r²SCAN+rVV10 misplaces the f levels of Ce, so the transitions from or to them are unreliable.", "The onsets share the error of HSE06's gap. In our three tests on gaps that end in an empty f level, HSE06 without spin–orbit coupling lay 0 to 1.1 eV above the measured optical gap.", "Coordinates of k are in the reciprocal axes of the conventional cell.", "The remaining notes are on the crystal's structure and ground state.", "Pm is calculated as trivalent, with its 4f electrons held in the core, so their moment and levels are left out. Its PAW file is pslibrary's, regenerated with an added f projector that was set by agreement with VASP.", "r²SCAN leaves the 4f electron of trivalent Ce at the Fermi level, which can make an insulator a metal. A partly filled 4f shell has several states in r²SCAN, and a calculation can end in one that is up to 0.1 eV per atom above the lowest.", "The gap in r²SCAN+rVV10 is typically 20 to 30% too narrow, by our tests."], "caution": "The crystal's structure or ground state is in some doubt; see the notes after the results.", "structure": {"cell": {"a": 8.265, "c": 24.415}, "sites": [["Cs", "9d", 0.5, 0, 0.5], ["Ce", "3a", 0, 0, 0], ["Pm", "9e", 0.5, 0, 0], ["S", "6c", 0, 0, 0.2715], ["S", "18h", 0.1618, 0.8382, 0.0603]], "relaxed_in": "r²SCAN+rVV10", "starting_structure": "a calculated one from the Alexandria database"}, "values": {"refractive_index_at_long_wavelengths": 2.15, "electronic_permittivity": 4.61, "refractive_index_at_589_nm": 2.28, "refractive_index_at_589_nm_by_polarisation": {"across c": 2.35, "along c": 2.14}, "birefringence_at_long_wavelengths": 0.145, "birefringence_at_589_nm": 0.217, "abbe_number": null, "onset_of_direct_absorption_at_1_per_μm_eV": 2.65, "onset_above_band_gap_eV": 0.17, "onset_of_direct_absorption_at_10_per_μm_eV": 3.02, "direct_absorption_at_589_nm_per_μm": 0, "efficiency_of_an_ideal_solar_cell_0.5_μm_thick_by_direct_absorption_percent": 9.5}, "ground_state": {"method": "r²SCAN+rVV10", "program": "our DFT code", "energy_above_hull_meV_per_atom": 21, "magnetic_order_without_the_4f_moments_of_Pm": "none"}, "notes_on_the_results": {"notes": ["Every transition is moved up by 1.08 eV, which makes the least direct gap 2.49 eV, as in HSE06. That is also its band gap, to within 0.02 eV.", "The transition across r²SCAN+rVV10's least direct gap, at the zone-boundary point k = (0, 0.5, 1), is forbidden or nearly so: its Kane energy 2|p|²/m is under 0.01 eV. The first transition at that point whose mean Kane energy is 1 eV or more lies 2.08 eV higher.", "Some polarisation reaches 1 per μm at 2.64 eV, and at 2.75 eV all of them do, a spread of 0.11 eV. By axis, it is first reached at 2.64 eV across c and 2.75 eV along c.", "Up to 9 eV, the mean ε₂, smoothed by 0.1 eV, has peaks of 2.1 at 3.2 eV, 5.0 at 5.1 eV and 7.6 at 7.6 eV.", "The mean index rises by 0.1802 from 656 to 486 nm, for an Abbe number of 7.1, which doesn't count, since the crystal absorbs at or near those wavelengths.", "Sunlight (AM1.5G) offers 6.4 mA/cm² above the band gap of 2.48 eV, of which a film 500 nm thick on a mirror, with no reflection at its front, absorbs 4.7. With only the radiative loss of a perfect absorber with that gap, a film's efficiency would be 9.5%.", "The remaining notes are on the crystal's structure and ground state.", "Its Ce comes out tetravalent, with no moment, which is doubtful in a compound without N, O, F or Cl: in our tests Ce was trivalent in all 30 such compounds that had a gap and a measured structure, though most of their formulas ask for that. So the real crystal, if it exists, may have moments on Ce, and then a narrower gap or none, whatever the method's usual error."]}, "run_times": {"this_property": ["Our DFT code, HSE06 single point with band energies (15 atoms, 50 k-points, bands at 2 k-points): 5.3 min on 16 vCPUs (Intel Xeon).", "Our DFT code, r²SCAN+rVV10 single point with independent-particle optics (15 atoms, 50 k-points, 171 bands, k·p interpolation between the k-points): 2.0 min on 4 vCPUs (Intel Xeon).", "Our DFT code, r²SCAN+rVV10 single point with independent-particle optics (15 atoms, 50 k-points, 1 k-point for the optics, 52 empty bands): 86 s on 4 vCPUs (Intel Xeon).", "Together these used 99 vCPU-minutes."]}}